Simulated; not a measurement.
{"material": "amorphous InGaZnO₄", "defect": "interstitial Ni", "method": "These results are calculated by density functional theory, in the hybrid HSE06 unless a key names another functional. The film is modelled by 6 periodic cells, with no surface, which were chosen from 8 for a low energy and a wide gap. First the learned potential PET-MAD-S 1.6 quenched them from the melt at about 60 K/ps, with springs to keep hot anions from pairing. r²SCAN then aged each by keeping whichever of over 100 local disturbances lowered it, and r²SCAN+rVV10 relaxed it to zero stress. Plain r²SCAN then relaxed its atoms once more. Each site is a random hollow of a cell. The film only relaxes about the defect, and isn't melted or annealed with it, so an impurity that was there during growth may be bonded otherwise. The search can move the defect by a bond or more, and to another place at each charge. Our plane-wave PAW DFT code relaxed each charge at fixed volume and spin, first in r²SCAN (500 eV) from distorted starts and from the neighbouring charges' structures, and then in HSE06 (450 eV) from the best of those, at the k-point (¼, ¼, ¼), with Γ too for the band edges. Spin–orbit coupling and zero-point motion are left out. Charged cells have Kumagai and Oba's correction, and vertical levels that of Gake et al., both in our own code, with the film's dielectric constants from perturbation theory in r²SCAN, at Γ in one to three of its cells.", "known_error": "In our tests, mostly on vacancies, H and main-group guests in oxides and nitrides, a site's thermodynamic level in HSE06 moved by 0.05 eV in VASP at the same structures (root mean square), by 0.2 in a cell four times as large, and by 0.2 with 60% more starts, which moved a mean of six sites by 0.1. Most hardly moved, and a few by 1 eV or more. Those starts moved HSE06's vertical levels by 0.4 eV, and formation energies in both HSE06 and r²SCAN by 0.2, apart from two sites in Si₃N₄. Where we compared them, HSE06's gaps of such cells lay from about 1.5 eV under measured ones (SiO₂ and AlN) to about 1 over (Nb₂O₅), so whether a level near an edge is in a real film's gap isn't settled.", "check_against_measurements": "In HSE06, eleven vertical levels in amorphous oxides were 0.9 eV from measured absorption, photoemission and detrapping energies (root mean square), which misses our bar of 0.6, though an absorption also has the attraction that these leave out. The error in a change was 1.2 eV, against 2.1 for predicting none. HSE06's thermodynamic levels in two silicate glasses failed against redox potentials in melts: under 80% of pairs were in order, and changes were worse than predicting none. A melt compensates each charge and these cells don't, and the errors follow the defect's charge, by about 1 eV for each unit.", "definitions": "A level is the Fermi level at which two relaxed charges are equal in energy, whatever barrier lies between them. A vertical level keeps the atoms of its first charge, and has no attraction between electron and hole. Each method's edges are its own highest filled and lowest empty levels of the same cell with nothing added. They can be tail states, and they and the film's own traps can lie on the miscoordinated atoms that a fast quench leaves. U is the level at which a charge gains an electron less that at which it loses one. It is given only at sites where every carrier is on or beside the defect, and the spin on the Ni changes in both steps with no bond between anions made or broken, so its mean needn't be the difference of the mean levels. A carrier counts as spread if under about half of it lies in a sphere of 15 atoms' volume. So small a cell can't hold a shallow, hydrogen-like state. A state with no unpaired electron is spin-restricted. Each method has its own state of each charge, which is the lowest that it found, except that one with a spread carrier has to be 0.7 eV lower to count, and one with a carrier trapped elsewhere 0.5 eV. Charges that weren't tried can be lower, as the film itself can trap further carriers. A bond is any contact within 0.45 Å of the covalent radii's sum that no third atom bridges at over 80°. Formation energies have the Fermi level at the method's own valence edge, and exchange atoms with fcc Ni. They leave out what the glass itself gained, where undoing the defect shows a gain. If the Ni held all the change, its formal valence would be the charge. An atom's spin or share is that in its Voronoi cell.", "charges_tried": ["+3", "+2", "+1", "0"], "charges_left_out_as_too_large_for_the_cell": ["+4"], "site": "3 of 6", "place_angstrom": [1.69, 9.94, 1.49], "the_host_cells_atoms_by_number_of_bonds_in_r2scan": {"Ga": {"4": 9, "5": 6}, "In": {"5": 5, "6": 10}, "O": {"3": 24, "4": 36}, "Zn": {"4": 10, "5": 5}}, "structure_before_relaxing_made_from_the_r2scan_host": {"lattice_angstrom": [[11.193, -0.262, -0.136], [-0.263, 10.803, -0.078], [-0.131, -0.079, 10.673]], "positions_angstrom": {"Ga1": [0.13, 7.38, 0.63], "Ga2": [2.57, 9.74, 6.59], "Ga3": [3.86, 1.04, 4.49], "Ga4": [5.54, 6.13, 0.78], "Ga5": [6.96, 1.76, 7.5], "Ga6": [9.32, 9.32, 11.38], "Ga7": [7.17, 3.53, 2.09], "Ga8": [4.3, 9.15, 3.38], "Ga9": [9.48, 0.46, 6.67], "Ga10": [1.56, 3.1, 3.45], "Ga11": [9.74, 8.74, 3.86], "Ga12": [3.21, 8.13, 0.65], "Ga13": [6.94, 7.1, 3.56], "Ga14": [5.36, 2.3, 10.32], "Ga15": [8.97, 8.47, 6.85], "In16": [2.09, 1.77, 6.79], "In17": [7.76, 2.2, 4.61], "In18": [4.68, 3.79, 7.03], "In19": [1.55, 6.71, 3.29], "In20": [4.29, 6.9, 5.77], "In21": [10.52, 3.91, 1.05], "In22": [4.56, 4.21, 3.6], "In23": [0.8, 10.43, 9.0], "In24": [10.08, 5.67, 8.34], "In25": [3.47, 1.12, 1.37], "In26": [7.38, 5.16, 6.05], "In27": [1.71, 4.87, 6.41], "In28": [4.36, 10.01, 8.98], "In29": [6.05, 9.75, 5.97], "In30": [10.47, 2.58, 8.89], "O31": [6.67, 5.79, 10.16], "O32": [5.87, 8.57, 9.52], "O33": [6.16, 5.68, 4.44], "O34": [0.9, 1.2, 2.87], "O35": [2.98, 0.22, 8.07], "O36": [9.38, 7.53, 10.98], "O37": [10.04, 7.03, 6.79], "O38": [8.85, 4.21, 4.88], "O39": [2.71, 8.86, 9.72], "O40": [5.22, -0.16, 4.45], "O41": [5.42, 5.82, 7.2], "O42": [2.51, 4.77, 2.8], "O43": [8.6, 4.72, 1.95], "O44": [3.66, 4.84, 5.39], "O45": [9.15, 9.92, 8.02], "O46": [8.77, 7.16, 3.83], "O47": [5.62, 4.69, 1.85], "O48": [3.22, 7.77, 4.12], "O49": [0.42, 6.83, 9.6], "O50": [-0.2, 3.56, 3.12], "O51": [3.35, 2.34, 3.22], "O52": [8.77, 1.85, 7.92], "O53": [-0.13, 6.12, 1.99], "O54": [9.45, 4.27, 9.84], "O55": [0.45, 5.91, 4.91], "O56": [8.03, 5.49, 7.95], "O57": [7.86, 10.2, 0.2], "O58": [9.86, 1.55, 5.19], "O59": [4.2, 8.91, 6.79], "O60": [9.37, 9.59, 5.44], "O61": [5.9, 2.95, 8.68], "O62": [3.92, 3.08, 0.32], "O63": [7.15, 2.77, 0.35], "O64": [11.04, 4.04, 7.35], "O65": [5.83, 8.32, 4.36], "O66": [7.58, 0.6, 5.98], "O67": [0.3, 1.29, 7.91], "O68": [6.65, 3.17, 6.26], "O69": [9.58, 9.92, 2.47], "O70": [3.78, 6.37, 0.36], "O71": [10.19, 1.86, 0.18], "O72": [6.25, 0.13, 8.1], "O73": [2.97, 10.47, 2.74], "O74": [1.63, 8.0, 1.54], "O75": [8.46, 1.89, 2.61], "O76": [1.28, 3.08, 5.32], "O77": [-0.26, 9.97, 10.75], "O78": [1.03, 9.05, 7.35], "O79": [1.89, 1.07, 10.51], "O80": [2.33, 6.77, 6.89], "O81": [4.07, 2.02, 6.03], "O82": [2.71, 3.54, 7.93], "O83": [0.37, 8.59, 4.12], "O84": [4.63, 8.82, 1.57], "O85": [7.16, 8.22, 7.02], "O86": [6.14, 2.79, 3.45], "O87": [6.78, 7.31, 1.72], "O88": [5.08, 0.62, 0.07], "O89": [1.14, 3.99, 0.0], "O90": [2.34, 0.1, 5.33], "Zn91": [9.83, 5.36, 3.58], "Zn92": [2.28, 2.82, 9.67], "Zn93": [7.39, 9.79, 8.87], "Zn94": [10.49, 3.36, 5.53], "Zn95": [0.44, 1.03, 1.0], "Zn96": [2.74, 4.76, 0.84], "Zn97": [8.29, 6.26, 0.84], "Zn98": [6.44, 6.92, 8.48], "Zn99": [6.34, 9.05, 0.74], "Zn100": [7.48, 4.16, 9.4], "Zn101": [1.2, 10.24, 3.52], "Zn102": [8.39, 1.27, 0.77], "Zn103": [10.22, 1.29, 3.25], "Zn104": [0.48, 7.66, 5.94], "Zn105": [1.86, 7.53, 8.55], "Ni106": [1.69, 9.94, 1.49]}}, "gap_in_hse06_ev": 2.7, "gap_in_r2scan_ev": 1.5, "levels": [{"charges": "+3/+2", "above_valence_edge_in_hse06_ev": 0.59, "below_conduction_edge_in_hse06_ev": 2.11, "above_valence_edge_in_r2scan_ev": 0.24}, {"charges": "+2/+1", "above_valence_edge_in_hse06_ev": 2.73, "below_conduction_edge_in_hse06_ev": -0.03, "above_valence_edge_in_r2scan_ev": 1.73, "notes_on_hse06": ["Here it lies above the conduction edge, so charge +1 is at best metastable."]}, {"charges": "+1/0", "above_valence_edge_in_hse06_ev": 3.08, "below_conduction_edge_in_hse06_ev": -0.38, "above_valence_edge_in_r2scan_ev": 1.85, "notes_on_hse06": ["Here it lies above the conduction edge, so charge 0 is at best metastable."]}], "vertical_levels": [{"from_charge": "+3", "to_charge": "+2", "above_valence_edge_in_hse06_ev": 1.9, "below_conduction_edge_in_hse06_ev": 0.8}, {"from_charge": "+2", "to_charge": "+3", "above_valence_edge_in_hse06_ev": -0.63, "below_conduction_edge_in_hse06_ev": 3.33, "notes_on_hse06": ["Here it lies within the valence band."]}, {"from_charge": "+1", "to_charge": "+2", "above_valence_edge_in_hse06_ev": 1.4, "below_conduction_edge_in_hse06_ev": 1.3}, {"from_charge": "0", "to_charge": "+1", "above_valence_edge_in_hse06_ev": 1.42, "below_conduction_edge_in_hse06_ev": 1.28}], "u_by_charge_in_hse06_ev": {"+2": 2.13, "+1": 0.35}, "states_in_hse06": [{"charge": "+3", "unpaired_electrons": 1, "carriers": "on or beside the defect", "lowest_of_the_charges_tried_at_fermi_levels": "below 0.59 eV", "formation_energy_in_r2scan_ev": -2.2, "correction_included_in_hse06_ev": 1.57, "bonds_of_the_added_Ni": "O at 1.80, O at 1.85, O at 1.86, O at 1.87, O at 2.21 Å", "atoms_with_most_spin": [{"atom": "Ni106", "spin": 0.96}], "other_minima": [{"uncorrected_energy_over_this_in_hse06_ev": 0.16, "unpaired_electrons": 1}, {"uncorrected_energy_over_this_in_hse06_ev": 0.31, "unpaired_electrons": 3, "carriers": "some trapped elsewhere in the film"}, {"uncorrected_energy_over_this_in_hse06_ev": 0.4, "unpaired_electrons": 3, "carriers": "some trapped elsewhere in the film"}], "unpaired_electrons_tried_in_either_method": [1, 3], "starts": {"HSE06": 5, "r²SCAN": 22}, "largest_force_ev_per_angstrom": 0.014, "relaxed_positions_of_atoms_that_moved_over_0.15_angstrom": {"Ga1": [0.08, 7.27, 0.51], "Ga3": [4.66, 1.53, 4.45], "Ga4": [5.6, 5.94, 0.82], "Ga9": [9.26, 0.42, 6.47], "Ga12": [3.4, 7.88, 0.64], "In16": [2.33, 1.82, 6.73], "In17": [7.84, 2.36, 4.67], "In18": [4.76, 3.94, 7.07], "In22": [4.57, 4.36, 3.63], "In23": [0.47, 10.51, 8.77], "In25": [3.63, 1.19, 1.47], "In30": [10.29, 2.56, 8.84], "O32": [5.71, 8.53, 9.57], "O33": [6.29, 5.58, 4.33], "O39": [2.68, 8.83, 9.91], "O40": [5.06, -0.22, 4.32], "O41": [5.5, 5.96, 7.13], "O45": [9.57, 10.08, 7.86], "O47": [5.59, 4.44, 1.82], "O49": [0.47, 6.6, 9.56], "O52": [8.72, 1.76, 7.81], "O57": [7.95, 10.09, 0.1], "O60": [9.12, 9.57, 5.32], "O62": [3.81, 2.93, 0.14], "O65": [5.77, 8.24, 4.47], "O66": [7.41, 0.65, 5.89], "O67": [0.78, 1.73, 8.4], "O69": [9.7, 9.95, 2.38], "O70": [3.83, 6.14, 0.41], "O73": [2.68, 10.2, 2.31], "O77": [-0.08, 9.5, 10.56], "O79": [1.87, 0.52, 10.9], "O81": [4.35, 2.04, 6.15], "O82": [2.81, 3.65, 7.85], "O85": [7.29, 8.51, 7.29], "O86": [6.0, 2.66, 3.64], "O89": [1.16, 3.58, 0.31], "Zn92": [2.15, 2.85, 9.48], "Zn95": [0.64, 1.7, 1.01], "Zn96": [2.78, 4.53, 0.92], "Zn101": [1.23, 10.43, 3.72], "Ni106": [1.61, 9.76, 0.88]}}, {"charge": "+2", "unpaired_electrons": 2, "carriers": "on or beside the defect", "lowest_of_the_charges_tried_at_fermi_levels": "above 0.59 eV", "formation_energy_in_r2scan_ev": -1.96, "correction_included_in_hse06_ev": 0.79, "bonds_of_the_added_Ni": "O at 1.95, O at 1.99, O at 1.99, O at 2.03, O at 2.17 Å", "atoms_with_most_spin": [{"atom": "Ni106", "spin": 1.72}], "other_minima": [{"uncorrected_energy_over_this_in_hse06_ev": 0.12, "unpaired_electrons": 2}, {"uncorrected_energy_over_this_in_hse06_ev": 0.14, "unpaired_electrons": 0}], "unpaired_electrons_tried_in_either_method": [0, 2], "starts": {"HSE06": 3, "r²SCAN": 18}, "largest_force_ev_per_angstrom": 0.023, "relaxed_positions_of_atoms_that_moved_over_0.15_angstrom": {"Ga1": [0.09, 7.24, 0.57], "Ga3": [4.66, 1.51, 4.44], "Ga4": [5.61, 5.94, 0.82], "Ga8": [4.12, 9.13, 3.35], "Ga9": [9.26, 0.43, 6.48], "Ga12": [3.38, 7.84, 0.64], "In16": [2.32, 1.81, 6.72], "In17": [7.84, 2.36, 4.67], "In18": [4.74, 3.92, 7.09], "In23": [0.4, 10.51, 8.76], "In25": [3.61, 1.19, 1.47], "In30": [10.33, 2.6, 8.84], "O32": [5.73, 8.53, 9.57], "O33": [6.27, 5.57, 4.34], "O39": [2.71, 8.8, 9.9], "O40": [5.11, -0.23, 4.34], "O45": [9.48, 10.06, 7.87], "O47": [5.61, 4.45, 1.84], "O49": [0.44, 6.65, 9.57], "O60": [9.13, 9.58, 5.32], "O62": [3.86, 2.96, 0.17], "O65": [5.75, 8.22, 4.52], "O66": [7.41, 0.65, 5.9], "O67": [0.72, 1.69, 8.29], "O70": [3.85, 6.12, 0.37], "O73": [2.75, 10.23, 2.41], "O74": [1.67, 7.85, 1.42], "O77": [-0.19, 9.67, 10.55], "O79": [1.95, 0.72, 10.75], "O81": [4.34, 2.04, 6.14], "O84": [4.66, 8.67, 1.64], "O85": [7.26, 8.48, 7.27], "O86": [6.0, 2.65, 3.64], "O89": [1.13, 3.59, 0.24], "Zn92": [2.19, 2.58, 9.54], "Zn95": [0.61, 1.63, 0.97], "Zn96": [2.75, 4.53, 0.85], "Zn101": [1.24, 10.4, 3.7], "Ni106": [1.66, 9.79, 0.8]}}, {"charge": "+1", "unpaired_electrons": 1, "carriers": "on or beside the defect", "formation_energy_in_r2scan_ev": -0.23, "correction_included_in_hse06_ev": 0.3, "bonds_of_the_added_Ni": "O at 1.97, O at 1.99, O at 2.02, O at 2.12, Zn at 2.53 Å", "atoms_with_most_spin": [{"atom": "Ni106", "spin": 0.97}], "other_minima": [{"uncorrected_energy_over_this_in_hse06_ev": 0.3, "unpaired_electrons": 1, "carriers": "some spread over the cell"}, {"uncorrected_energy_over_this_in_hse06_ev": 0.31, "unpaired_electrons": 3, "carriers": "some away from the defect"}, {"uncorrected_energy_over_this_in_hse06_ev": 0.35, "unpaired_electrons": 3, "carriers": "some away from the defect"}], "unpaired_electrons_tried_in_either_method": [1, 3], "starts": {"HSE06": 5, "r²SCAN": 15}, "largest_force_ev_per_angstrom": 0.018, "relaxed_positions_of_atoms_that_moved_over_0.15_angstrom": {"Ga3": [3.96, 1.13, 4.63], "Ga9": [9.23, 0.4, 6.51], "In16": [2.19, 1.86, 6.88], "In25": [3.7, 1.15, 1.49], "In30": [10.31, 2.54, 8.87], "O34": [0.88, 1.36, 2.98], "O39": [2.82, 8.75, 9.66], "O45": [9.21, 10.02, 7.92], "O49": [0.45, 6.68, 9.58], "O60": [9.18, 9.57, 5.34], "O66": [7.42, 0.64, 5.88], "O67": [0.72, 1.6, 8.41], "O73": [2.84, 10.34, 2.63], "O77": [-0.12, 9.56, 10.64], "O79": [1.97, 0.77, 10.83], "O81": [4.18, 2.05, 6.18], "O89": [1.18, 3.65, 0.35], "Zn95": [0.64, 1.68, 1.06], "Zn96": [2.82, 4.62, 0.92], "Zn101": [1.14, 10.4, 3.68], "Ni106": [1.51, 9.9, 1.22]}}, {"charge": "0", "unpaired_electrons": 0, "carriers": "on or beside the defect", "formation_energy_in_r2scan_ev": 1.61, "bonds_of_the_added_Ni": "O at 1.85, O at 1.91, O at 2.04, Zn at 2.46, In at 2.48 Å", "shortest_new_or_shortened_unbridged_contacts_between_the_films_cations": ["In25–Zn95 at 2.78 Å"], "other_minima": [{"uncorrected_energy_over_this_in_hse06_ev": 0.16, "unpaired_electrons": 2, "carriers": "some away from the defect"}], "unpaired_electrons_tried_in_either_method": [0, 2], "starts": {"HSE06": 2, "r²SCAN": 18}, "largest_force_ev_per_angstrom": 0.044, "relaxed_positions_of_atoms_that_moved_over_0.15_angstrom": {"Ga1": [0.15, 7.25, 0.54], "Ga3": [3.96, 1.15, 4.59], "Ga6": [9.47, 9.36, 11.38], "Ga9": [9.53, 0.46, 6.5], "Ga12": [3.35, 8.04, 0.59], "In23": [0.32, 10.49, 8.67], "O34": [0.84, 1.36, 2.91], "O39": [2.9, 8.69, 9.65], "O45": [9.31, 9.82, 8.1], "O58": [9.72, 1.6, 5.03], "O67": [0.11, 1.12, 7.26], "O71": [10.13, 1.87, 0.33], "O73": [2.77, 10.19, 2.61], "O74": [1.67, 7.95, 1.4], "O77": [-0.05, 9.96, 10.71], "O79": [0.95, 1.63, 9.62], "O89": [1.22, 4.13, 0.3], "Zn92": [2.16, 3.17, 9.63], "Zn95": [0.66, 1.29, 0.86], "Zn96": [2.9, 4.73, 1.02], "Zn101": [1.1, 10.43, 3.69], "Zn103": [10.15, 1.41, 3.12], "Ni106": [1.59, 9.99, 1.21]}}]}